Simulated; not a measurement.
{"formula": "La2MgGe", "space_group": "P4/mmm", "property": "relaxed structure and formation energy", "method": {"name": "r²SCAN", "program": "dft", "known_error": "On alloys and other crystals with few anions or none in our tests, it missed measured formation enthalpies by 0.05 eV per atom and volumes by 1.5% on average. Its competing phases and elements may have used any of our builds. Put on one zero, their energies agreed within 0.13 meV per atom in nine of ten, but about one magnetic run in fifty ended in another state."}, "notes": ["A learned potential took the relaxation's first steps, and DFT finished it. No distortion of lower symmetry was looked for, except any that an order of spins or orbitals brings, so the crystal may be unstable against one.", "The hull is built from a list of measured and predicted phases of these elements, in the same method. Most of those were relaxed by a learned potential and then loosely by DFT, which in a few left the potential's cell as it was.", "The states at the Fermi level are averaged over about 0.1 eV.", "The formation energy is relative to double hcp La, hcp Mg and diamond Ge."], "structure": {"cell": {"a": 4.024, "c": 7.063}, "sites": [["La", "2g", 0, 0, 0.2835], ["Mg", "1c", 0.5, 0.5, 0], ["Ge", "1d", 0.5, 0.5, 0.5]], "relaxed_in": "r²SCAN", "before_relaxation": {"source": "a calculated one from the Alexandria database", "space_group": "P4/mmm", "cell": {"a": 4.004, "c": 7.117}, "sites": [["La", "2g", 0, 0, 0.2844], ["Mg", "1c", 0.5, 0.5, 0], ["Ge", "1d", 0.5, 0.5, 0.5]]}}, "values": {"formation_energy_eV_per_atom": -0.508, "energy_above_hull_meV_per_atom": 118, "cohesive_energy_eV_per_atom": 3.87, "band_gap_eV": 0.0, "states_at_fermi_level_per_eV_per_atom": 0.5, "unenhanced_sommerfeld_coefficient_mJ_per_K2_per_mol_of_atoms": 1.19, "density_g_per_cm3": 5.44, "volume_Å3_per_atom": 28.59, "magnetic_order": "none", "dimensions_of_bonding": 3, "is_polar": false, "nearest_neighbours_Å": {"La–La": 3.06, "La–Ge": 3.23, "La–Mg": 3.48}, "neighbours": {"La": "6 La (1 at 3.06, 1 at 4.00 and 4 at 4.02 Å), 4 Ge at 3.23 Å and 4 Mg at 3.48 Å", "Mg": "8 La at 3.48 Å", "Ge": "8 La at 3.23 Å"}, "shortest_distances_of_other_pairs_Å": {"Mg–Ge": 3.53}, "lowest_mixture_of_other_formulas": [{"formula": "La4Ge3", "space_group": "I-43d", "share_of_atoms": 0.583, "formation_energy_eV_per_atom": -0.974, "structure_is_by_analogy": true}, {"formula": "LaMg2", "space_group": "Fd-3m", "share_of_atoms": 0.25, "formation_energy_eV_per_atom": -0.15, "structure_is_from": "the Materials Project"}, {"formula": "LaMg", "space_group": "Pm-3m", "share_of_atoms": 0.167, "formation_energy_eV_per_atom": -0.125, "structure_is_from": "the Materials Project"}], "energy_above_that_mixture_meV_per_atom": 118}, "notes_on_the_results": {"notes": ["Another structure of this formula, one built by analogy with a form of Pm₂MgGe, in space group Fm-3m, lies 83 meV per atom above the crystal.", "No lower state came from starting with parallel or opposed spins."]}, "run_times": {"relaxation_and_ground_state": ["The learned potential PET-MAD, first guess at the structure, which DFT may not use (4 atoms): 10 s on 4 vCPUs (AMD EPYC).", "r²SCAN single point, 11 runs: from 5 s (4 atoms, 294 k-points, spin-polarised, light settings) to 18 s (8 atoms, 144 k-points, spin-polarised, light settings) on 4 vCPUs, summing to 2.1 min.", "r²SCAN relaxation (4 atoms, 384 k-points, 5 steps): 15 s on 4 vCPUs (Intel Xeon).", "r²SCAN relaxation (4 atoms, 1,960 k-points, 5 steps): 15 s on 16 vCPUs (Intel Xeon).", "r²SCAN single point with band energies (4 atoms, 384 k-points, bands at 175 k-points): 14 s on 4 vCPUs (Intel Xeon).", "Together these used 15 vCPU-minutes."]}}